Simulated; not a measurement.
{"conductor": "WSi2 (C11b)", "space_group": "I4/mmm (139)", "shape": "a free-standing (110) film", "atoms_in_the_bare_cut's_repeat": "W4Si8", "nominal_thickness_nm_at_r²SCAN's_lattice": 0.91, "series": ["The (110) films of WSi2 (C11b)"], "about": "The ballistic conductance counts the channels that are open along the current, with the atoms at rest. It's the most that this perfect periodic structure could pass, with ideal contacts, and isn't a resistivity: a real line conducts far less once it's longer than a mean free path, and roughness can scatter its surface's states most.", "method": "Plane-wave PAW DFT in VASP, in r²SCAN, PBEsol, RPBE and PBEsol+SOC, at 450 eV, with the datasets Si and W_sv, about 15 Å of vacuum and no dipole correction. The structure is r²SCAN's, and in PBEsol and RPBE it's scaled evenly to that method's own bulk volume, without being relaxed again. PBEsol+SOC adds spin–orbit coupling to PBEsol's converged potential, without further self-consistency. The self-consistent run, which gives the work function, has a Gaussian smearing of 0.06 eV, and k-points that span 60 Å or more. In its fixed potential we took the bands and their slopes at 1480 k-points in r²SCAN, on a mesh that is 3 times as fine near the Fermi level. Our own script then continued each level linearly across its cell of that mesh, found the chemical potential at 300 K, and averaged the number of open channels over the electrons' energies. The bulk's values are calculated likewise, along the same direction. The nominal thickness is that of a layer that holds the conductor's atoms at the bulk's mean volume for an atom. The excess energy is at 0 K, over as much of the bulk crystal as its atoms make. 1 fΩ m² is 10⁻¹⁵ Ω m², and one quantum is 77.5 µS.", "structure_found_by": "It's a flat cut through the crystal. It keeps r²SCAN's bulk lattice along its plane, in the shortest repeat. PBEsol relaxed all its atoms, both as cut and from a shaken start with no symmetry. The shaken one ended no lower, to within 5 meV, so r²SCAN then relaxed the other. Longer repeats and other packings weren't searched, so it needn't be the lowest form, and a real film might reconstruct or break up. r²SCAN's relaxation has 0.1 eV of smearing, and k-points that span 40 Å or more. With those it also tried a start with parallel moments and one with mixed signs. No moment of 0.1 μB stayed that lowers the cell by 3 meV, so the final runs start with no spin.", "tests": "Our sums gave free electrons' exact conductance within 1% in one, two and three dimensions, but they can miscount at a node or a small gap, usually upwards, unless the mesh there is very fine. Several metals' bulk conductances are within about 1% of those that a second code, our DFT code, gave by another method, and CoSi's and CuAl2's within 3%. A finer mesh moved most tested bulks' by at most about 1%. In seven films, of Cu, Ru, Mo, NiAl, MoP, CoSi and NbAs, a cutoff of 600 eV, 5 Å more vacuum, denser k-points or a finer mesh for the bands moved r²SCAN's conductance by at most 1.1%, its excess energy by 0.4% and its work function by 0.03 eV (0.7%). ", "lab_check": "The conductance hasn't been checked against measurements. The work functions missed our check, on 24 clean faces of ten elements, in films of 1.5 nm or more, against Derry, Kern and Worth's recommended values (as arXiv:1902.07811 quotes them). On average r²SCAN's were 0.28 eV (5.9%) off, PBEsol's 0.20 eV (4.2%) and RPBE's 0.41 eV (8.7%), mostly too low, where our mark was 5%. Their changes between faces were 38 to 43% off, against a mark of 35%, though about 89% had the right sign.", "results": {"r²SCAN": {"ballistic_conductance_along": {"[1-1-1]": {"in_quanta_of_2e2_over_h_per_nm_of_width": 6.66, "per_area_of_the_cross_section_per_fOhm_m2": 0.568, "the_bulk's_per_fOhm_m2": 0.152, "over_the_bulk's": 3.73, "quanta_with_the_chemical_potential_shifted_by_eV": {"-0.2": 8.76, "-0.1": 7.79, "+0.1": 5.03, "+0.2": 3.73}, "conductivity_over_the_bulk's_if_all_states_had_one_lifetime": 1.95}, "[1-10]": {"in_quanta_of_2e2_over_h_per_nm_of_width": 6.69, "per_area_of_the_cross_section_per_fOhm_m2": 0.57, "the_bulk's_per_fOhm_m2": 0.131, "over_the_bulk's": 4.35, "quanta_with_the_chemical_potential_shifted_by_eV": {"-0.2": 7.44, "-0.1": 7.24, "+0.1": 5.74, "+0.2": 4.46}, "conductivity_over_the_bulk's_if_all_states_had_one_lifetime": 2.67}}, "density_of_states_at_the_chemical_potential_per_eV_and_atom_of_the_conductor": 0.463, "the_bulk's_density_of_states": 0.0638, "work_function_eV": 4.32, "excess_energy_eV_per_atom": 0.444, "excess_energy_per_nominal_surface_J_m2": 2.41}, "PBEsol": {"lengths_scaled_by": 0.9988, "ballistic_conductance_along": {"[1-1-1]": {"in_quanta_of_2e2_over_h_per_nm_of_width": 6.9, "per_area_of_the_cross_section_per_fOhm_m2": 0.589, "the_bulk's_per_fOhm_m2": 0.168, "over_the_bulk's": 3.51, "quanta_with_the_chemical_potential_shifted_by_eV": {"-0.2": 9.47, "-0.1": 8.14, "+0.1": 5.41, "+0.2": 5.3}, "conductivity_over_the_bulk's_if_all_states_had_one_lifetime": 1.93}, "[1-10]": {"in_quanta_of_2e2_over_h_per_nm_of_width": 6.86, "per_area_of_the_cross_section_per_fOhm_m2": 0.585, "the_bulk's_per_fOhm_m2": 0.138, "over_the_bulk's": 4.26, "quanta_with_the_chemical_potential_shifted_by_eV": {"-0.2": 7.87, "-0.1": 7.46, "+0.1": 6.18, "+0.2": 6.21}, "conductivity_over_the_bulk's_if_all_states_had_one_lifetime": 2.79}}, "density_of_states_at_the_chemical_potential_per_eV_and_atom_of_the_conductor": 0.483, "the_bulk's_density_of_states": 0.073, "work_function_eV": 4.42, "excess_energy_eV_per_atom": 0.466, "excess_energy_per_nominal_surface_J_m2": 2.53}, "RPBE": {"lengths_scaled_by": 1.0097, "ballistic_conductance_along": {"[1-1-1]": {"in_quanta_of_2e2_over_h_per_nm_of_width": 6.75, "per_area_of_the_cross_section_per_fOhm_m2": 0.57, "the_bulk's_per_fOhm_m2": 0.159, "over_the_bulk's": 3.58, "quanta_with_the_chemical_potential_shifted_by_eV": {"-0.2": 9.23, "-0.1": 8.05, "+0.1": 5.53, "+0.2": 5.51}, "conductivity_over_the_bulk's_if_all_states_had_one_lifetime": 1.91}, "[1-10]": {"in_quanta_of_2e2_over_h_per_nm_of_width": 6.67, "per_area_of_the_cross_section_per_fOhm_m2": 0.563, "the_bulk's_per_fOhm_m2": 0.133, "over_the_bulk's": 4.24, "quanta_with_the_chemical_potential_shifted_by_eV": {"-0.2": 7.56, "-0.1": 7.35, "+0.1": 6.04, "+0.2": 5.58}, "conductivity_over_the_bulk's_if_all_states_had_one_lifetime": 2.68}}, "density_of_states_at_the_chemical_potential_per_eV_and_atom_of_the_conductor": 0.51, "the_bulk's_density_of_states": 0.0739, "work_function_eV": 4.23, "excess_energy_eV_per_atom": 0.396, "excess_energy_per_nominal_surface_J_m2": 2.11}, "PBEsol+SOC": {"lengths_scaled_by": 0.9988, "ballistic_conductance_along": {"[1-1-1]": {"in_quanta_of_2e2_over_h_per_nm_of_width": 6.58, "per_area_of_the_cross_section_per_fOhm_m2": 0.561, "the_bulk's_per_fOhm_m2": 0.164, "over_the_bulk's": 3.43, "quanta_with_the_chemical_potential_shifted_by_eV": {"-0.2": 8.4, "-0.1": 7.69, "+0.1": 4.89, "+0.2": 4.71}, "conductivity_over_the_bulk's_if_all_states_had_one_lifetime": 1.79}, "[1-10]": {"in_quanta_of_2e2_over_h_per_nm_of_width": 6.35, "per_area_of_the_cross_section_per_fOhm_m2": 0.542, "the_bulk's_per_fOhm_m2": 0.132, "over_the_bulk's": 4.1, "quanta_with_the_chemical_potential_shifted_by_eV": {"-0.2": 6.12, "-0.1": 6.58, "+0.1": 5.54, "+0.2": 5.17}, "conductivity_over_the_bulk's_if_all_states_had_one_lifetime": 2.32}}, "density_of_states_at_the_chemical_potential_per_eV_and_atom_of_the_conductor": 0.487, "the_bulk's_density_of_states": 0.073}}, "agreement_on_the_conductance_per_area": {"[1-1-1]": {"range_across_methods_as_percent_of_their_mean": 5, "it_is": "above the bulk's in every method"}, "[1-10]": {"range_across_methods_as_percent_of_their_mean": 8, "it_is": "above the bulk's in every method"}}, "inside_the_film": {"about": "In r²SCAN. The shares of the conductance along [1-1-1] weigh each state by its projections on the atoms' spheres, which favour d orbitals.", "layers": 4, "spacings_of_the_top_layers_in_the_bulk_and_here_A": [[2.273, 2.259], [2.273, 2.281], [2.273, 2.259]], "percent_of_the_conductance_by_layer_from_the_top": [["WSi2", 34.8], ["WSi2", 15.2], ["WSi2", 15.2], ["WSi2", 34.8]]}, "structure_in_r²SCAN": {"repeat_A": [[4.5148, 0.0, 0.0], [2.227, 3.9273, 0.0]], "currents'_directions": {"[1-1-1]": [1.0, 0.0, 0.0], "[1-10]": [0.503, -0.864, 0.0]}, "atoms_A": [["Si", 1.084, 0.631, 7.442], ["Si", 5.658, 3.296, 7.442], ["W", 3.371, 1.964, 7.617], ["Si", 4.491, 2.616, 9.749], ["Si", 2.251, 1.311, 9.749], ["W", 0.0, 0.0, 9.779], ["Si", 1.12, 0.652, 12.051], ["Si", 5.622, 3.275, 12.051], ["W", 3.371, 1.964, 12.021], ["Si", 4.455, 2.595, 14.358], ["Si", 2.287, 1.332, 14.358], ["W", 0.0, 0.0, 14.183]]}, "run_times": ["r²SCAN relaxation of a bulk crystal, in VASP, 2 runs (3 atoms): 59 to 133 s each on 16 vCPUs (AMD EPYC, Intel Xeon).", "r²SCAN bands of a bulk crystal, in VASP (3 atoms): 1,541 s on 32 vCPUs (Intel Xeon).", "PBEsol relaxation of a bulk crystal, in VASP, 2 runs (3 atoms): 16 to 63 s each on 16 vCPUs (AMD EPYC, Intel Xeon).", "PBEsol bands of a bulk crystal, in VASP (3 atoms): 377 s on 32 vCPUs (Intel Xeon).", "RPBE relaxation of a bulk crystal, in VASP, 2 runs (3 atoms): 25 to 100 s each on 16 vCPUs (AMD EPYC, Intel Xeon).", "RPBE bands of a bulk crystal, in VASP (3 atoms): 729 s on 32 vCPUs (AMD EPYC).", "PBEsol bands with spin–orbit coupling of a bulk crystal, in VASP (3 atoms): 2,118 s on 32 vCPUs (Intel Xeon).", "PBEsol relaxation of a film, in VASP, 2 runs (12 atoms): 140 to 502 s each on 16 vCPUs (AMD EPYC).", "r²SCAN relaxation of a film, in VASP (12 atoms): 765 s on 16 vCPUs (Intel Xeon).", "r²SCAN single point of a film, in VASP, 2 runs (12 atoms): 615 to 879 s each on 16 vCPUs (AMD EPYC, Intel Xeon).", "r²SCAN bands of a film, in VASP (12 atoms): 14,003 s on 16 vCPUs (AMD EPYC).", "r²SCAN single point of a bulk crystal, in VASP (3 atoms): 194 s on 16 vCPUs (AMD EPYC).", "PBEsol bands of a film, in VASP (12 atoms): 4,075 s on 16 vCPUs (Intel Xeon).", "PBEsol single point of a bulk crystal, in VASP (3 atoms): 129 s on 16 vCPUs (Intel Xeon).", "RPBE bands of a film, in VASP (12 atoms): 3,901 s on 16 vCPUs (Intel Xeon).", "RPBE single point of a bulk crystal, in VASP (3 atoms): 82 s on 16 vCPUs (Intel Xeon).", "PBEsol bands with spin–orbit coupling of a film, in VASP (12 atoms): 17,347 s on 16 vCPUs (AMD EPYC)."]}